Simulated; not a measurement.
{"formula": "C26H20B2Br2N4O4", "space_group": "P-1", "property": "electric field gradients and quadrupole couplings", "method": {"name": "r²SCAN+rVV10", "program": "dft", "known_error": "In our tests on 74 crystals, 83 quadrupole couplings of various elements lay typically 10% from the measured ones, and within 25% four times in five, though small ones can be far off."}, "notes": ["The gradients are for atoms at rest. Vzz is the tensor's principal value of largest size. A coupling is the size of eQVzz/h, for the isotope's tabulated quadrupole moment Q (Stone, IAEA, INDC(NDS)-0833, 2021). A site's number counts its element's sites in the structure's order.", "Our tests had no ²H, and no ¹⁴N in a molecule. Where water or a CH₃, NH₃ or NH₄ group turns, a measured coupling is an average, and can be far smaller."], "caution": "The crystal's structure or ground state is in some doubt; see the notes after the results.", "values": {"sites": {"C1": {"Vzz_1e21_V_per_m2": 2.69, "asymmetry": 0.28}, "C2": {"Vzz_1e21_V_per_m2": -3.75, "asymmetry": 0.75}, "C3": {"Vzz_1e21_V_per_m2": 2.09, "asymmetry": 0.27}, "C4": {"Vzz_1e21_V_per_m2": 3.0, "asymmetry": 0.64}, "C5": {"Vzz_1e21_V_per_m2": 2.66, "asymmetry": 0.46}, "C6": {"Vzz_1e21_V_per_m2": 3.35, "asymmetry": 0.13}, "C7": {"Vzz_1e21_V_per_m2": 2.46, "asymmetry": 0.29}, "C8": {"Vzz_1e21_V_per_m2": 2.99, "asymmetry": 0.64}, "C9": {"Vzz_1e21_V_per_m2": 3.75, "asymmetry": 0.21}, "C10": {"Vzz_1e21_V_per_m2": 3.69, "asymmetry": 0.51}, "C11": {"Vzz_1e21_V_per_m2": 3.2, "asymmetry": 0.18}, "C12": {"Vzz_1e21_V_per_m2": 2.73, "asymmetry": 0.43}, "C13": {"Vzz_1e21_V_per_m2": 3.58, "asymmetry": 0.2}, "H1": {"Vzz_1e21_V_per_m2": 2.87, "asymmetry": 0.07, "isotope": "2H", "quadrupole_coupling_size_MHz": 0.198, "highest_NQR_line_MHz": 0.152}, "H2": {"Vzz_1e21_V_per_m2": 2.86, "asymmetry": 0.04, "isotope": "2H", "quadrupole_coupling_size_MHz": 0.197, "highest_NQR_line_MHz": 0.15}, "H3": {"Vzz_1e21_V_per_m2": 2.89, "asymmetry": 0.06, "isotope": "2H", "quadrupole_coupling_size_MHz": 0.2, "highest_NQR_line_MHz": 0.153}, "H4": {"Vzz_1e21_V_per_m2": 2.7, "asymmetry": 0.06, "isotope": "2H", "quadrupole_coupling_size_MHz": 0.187, "highest_NQR_line_MHz": 0.143}, "H5": {"Vzz_1e21_V_per_m2": 2.88, "asymmetry": 0.07, "isotope": "2H", "quadrupole_coupling_size_MHz": 0.199, "highest_NQR_line_MHz": 0.153}, "H6": {"Vzz_1e21_V_per_m2": 3.33, "asymmetry": 0.08, "isotope": "2H", "quadrupole_coupling_size_MHz": 0.23, "highest_NQR_line_MHz": 0.177}, "H7": {"Vzz_1e21_V_per_m2": 3.25, "asymmetry": 0.09, "isotope": "2H", "quadrupole_coupling_size_MHz": 0.225, "highest_NQR_line_MHz": 0.174}, "H8": {"Vzz_1e21_V_per_m2": 2.83, "asymmetry": 0.05, "isotope": "2H", "quadrupole_coupling_size_MHz": 0.196, "highest_NQR_line_MHz": 0.15}, "H9": {"Vzz_1e21_V_per_m2": 2.82, "asymmetry": 0.07, "isotope": "2H", "quadrupole_coupling_size_MHz": 0.195, "highest_NQR_line_MHz": 0.149}, "H10": {"Vzz_1e21_V_per_m2": 2.89, "asymmetry": 0.05, "isotope": "2H", "quadrupole_coupling_size_MHz": 0.199, "highest_NQR_line_MHz": 0.152}, "B": {"Vzz_1e21_V_per_m2": 3.02, "asymmetry": 0.39, "isotope": "11B", "quadrupole_coupling_size_MHz": 2.96, "highest_NQR_line_MHz": 1.52}, "O1": {"Vzz_1e21_V_per_m2": 10.3, "asymmetry": 0.12, "isotope": "17O", "quadrupole_coupling_size_MHz": 6.37, "highest_NQR_line_MHz": 1.91}, "O2": {"Vzz_1e21_V_per_m2": 10.0, "asymmetry": 0.2, "isotope": "17O", "quadrupole_coupling_size_MHz": 6.2, "highest_NQR_line_MHz": 1.85}, "N1": {"Vzz_1e21_V_per_m2": -8.6, "asymmetry": 0.28, "isotope": "14N", "quadrupole_coupling_size_MHz": 4.25, "highest_NQR_line_MHz": 3.48}, "N2": {"Vzz_1e21_V_per_m2": -8.63, "asymmetry": 0.29, "isotope": "14N", "quadrupole_coupling_size_MHz": 4.27, "highest_NQR_line_MHz": 3.51}, "Br": {"Vzz_1e21_V_per_m2": 70.9, "asymmetry": 0.11, "Vzz_axis": "towards a neighbouring C", "isotope": "79Br", "quadrupole_coupling_size_MHz": 530, "highest_NQR_line_MHz": 265}}}, "structure": {"cell": {"a": 6.681, "b": 9.455, "c": 10.499, "alpha": 113.14, "beta": 92.11, "gamma": 98.19}, "sites": [["C", "2i", 0.0058, 0.1953, 0.12], ["C", "2i", 0.0512, 0.7324, 0.7473], ["C", "2i", 0.0788, 0.0282, 0.5572], ["C", "2i", 0.0874, 0.7728, 0.3207], ["C", "2i", 0.103, 0.6372, 0.201], ["C", "2i", 0.1367, 0.8418, 0.9929], ["C", "2i", 0.2446, 0.697, 0.7243], ["C", "2i", 0.2474, 0.831, 0.4353], ["C", "2i", 0.2689, 0.5662, 0.1932], ["C", "2i", 0.3331, 0.8072, 0.9756], ["C", "2i", 0.3833, 0.7347, 0.8395], ["C", "2i", 0.4167, 0.7531, 0.4233], ["C", "2i", 0.4273, 0.6255, 0.305], ["H", "2i", 0.0195, 0.4061, 0.8826], ["H", "2i", 0.0932, 0.8989, 0.097], ["H", "2i", 0.1571, 0.1685, 0.1037], ["H", "2i", 0.2829, 0.4634, 0.1014], ["H", "2i", 0.2859, 0.6419, 0.6195], ["H", "2i", 0.2534, 0.1952, 0.8283], ["H", "2i", 0.443, 0.0209, 0.6939], ["H", "2i", 0.4418, 0.4326, 0.7057], ["H", "2i", 0.4656, 0.2009, 0.4901], ["H", "2i", 0.4646, 0.2914, 0.1779], ["B", "2i", 0.4893, 0.8494, 0.1056], ["O", "2i", 0.3424, 0.221, 0.9137], ["O", "2i", 0.4474, 0.9521, 0.2311], ["N", "2i", 0.071, 0.1548, 0.6735], ["N", "2i", 0.2396, 0.9566, 0.5504], ["Br", "2i", 0.146, 0.3225, 0.4078]], "relaxed_in": "r²SCAN+rVV10", "starting_structure": "a measured one from the Crystallography Open Database"}, "ground_state": {"method": "r²SCAN+rVV10", "program": "dft", "energy_above_hull_meV_per_atom": 272, "magnetic_order": "none"}, "notes_on_the_results": {"notes": ["By Löwdin's projections, Br's p orbital along the axis of Vzz holds 1.23 electrons, and the two across it 1.94 each on average. These counts move charge from anions to cations, so they compare only between sites with like neighbours, and to about 0.03 electron. In our tests such counts followed large changes of a gradient, but not always those of about 10%.", "The remaining notes are on the crystal's structure and ground state.", "Its volume ends 8% smaller than in the measured structure from which it began. The calculation leaves out thermal and zero-point expansion.", "In our tests on crystals of molecules, so narrow a gap in r²SCAN+rVV10 was typically 25 to 40% narrower than HSE06's, which may itself be too narrow."]}, "run_times": {"this_property": ["r²SCAN+rVV10 single point with electric field gradients (58 atoms, 72 k-points): 26 s on 16 vCPUs (AMD EPYC).", "r²SCAN+rVV10 single point (58 atoms, 72 k-points): 44 s on 16 vCPUs (AMD EPYC).", "Together these used 19 vCPU-minutes."]}}